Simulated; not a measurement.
{"formula": "Ca2LaZn9", "space_group": "R-3m", "property": "relaxed structure and formation energy", "method": {"name": "r²SCAN", "program": "dft", "known_error": "On alloys and other crystals with few anions or none in our tests, it missed measured formation enthalpies by 0.05 eV per atom and volumes by 1.5% on average. Its competing phases and elements may have used any of our builds. Put on one zero, their energies agreed within 0.13 meV per atom in nine of ten, but about one magnetic run in fifty ended in another state."}, "notes": ["A learned potential took the relaxation's first steps, and DFT finished it. No distortion of lower symmetry was looked for, except any that an order of spins or orbitals brings, so the crystal may be unstable against one.", "The hull is built from a list of measured and predicted phases of these elements, in the same method. Most of those were relaxed by a learned potential and then loosely by DFT, which in a few left the potential's cell as it was.", "The states at the Fermi level are averaged over about 0.1 eV.", "A label such as Zn1 counts that element's sites, in the structure's order.", "The formation energy is relative to fcc Ca, double hcp La and hcp Zn.", "Our list of phases has no other structure of this formula, so none was compared."], "values": {"formation_energy_eV_per_atom": -0.315, "energy_above_hull_meV_per_atom": 18, "cohesive_energy_eV_per_atom": 2.09, "band_gap_eV": 0.0, "states_at_fermi_level_per_eV_per_atom": 0.42, "unenhanced_sommerfeld_coefficient_mJ_per_K2_per_mol_of_atoms": 0.99, "density_g_per_cm3": 5.99, "volume_Å3_per_atom": 18.66, "magnetic_order": "none", "dimensions_of_bonding": 3, "is_polar": false, "nearest_neighbours_Å": {"Zn–Zn": 2.62, "Ca–Zn": 3.17, "La–Zn": 3.17}, "neighbours": {"Ca": "12 Zn (6 at 3.17, 3 at 3.18 and 3 at 3.22 Å), 3 Ca at 3.38 Å and 1 La at 3.71 Å", "La": "18 Zn (6 at 3.17 and 12 at 3.46 Å) and 2 Ca at 3.71 Å", "Zn1": "6 Zn at 2.71 Å and 6 Ca at 3.22 Å [icosahedron]", "Zn2": "9 Zn (3 at 2.62, 3 at 2.66 and 3 at 3.17 Å) and 3 La at 3.17 Å", "Zn3": "7 Zn at 2.62 to 2.79 Å, 3 Ca (2 at 3.17 and 1 at 3.18 Å) and 2 La at 3.46 Å [icosahedron]"}, "lowest_mixture_of_other_formulas": [{"formula": "CaZn2", "space_group": "Imma", "share_of_atoms": 0.5, "formation_energy_eV_per_atom": -0.318, "structure_is_from": "the Materials Project"}, {"formula": "LaZn4", "space_group": "Cmcm", "share_of_atoms": 0.292, "formation_energy_eV_per_atom": -0.372, "structure_is_from": "the Materials Project"}, {"formula": "La3Zn22", "space_group": "I4_1/amd", "share_of_atoms": 0.208, "formation_energy_eV_per_atom": -0.314, "structure_is_from": "the Materials Project"}], "energy_above_that_mixture_meV_per_atom": 18}, "structure": {"cell": {"a": 5.484, "c": 25.789}, "sites": [["Ca", "6c", 0, 0, 0.1437], ["La", "3a", 0, 0, 0], ["Zn", "3b", 0, 0, 0.5], ["Zn", "6c", 0, 0, 0.335], ["Zn", "18h", 0.164, 0.836, 0.2513]], "relaxed_in": "r²SCAN", "before_relaxation": {"source": "a calculated one from the Alexandria database", "space_group": "R-3m", "cell": {"a": 5.564, "c": 25.973}, "sites": [["Ca", "6c", 0, 0, 0.1433], ["La", "3a", 0, 0, 0], ["Zn", "3b", 0, 0, 0.5], ["Zn", "6c", 0, 0, 0.3355], ["Zn", "18h", 0.1632, 0.8368, 0.2511]]}}, "notes_on_the_results": {"notes": ["The relaxed crystal is itself among the listed phases, one from Alexandria.", "No lower state came from starting with parallel spins."]}, "run_times": {"relaxation_and_ground_state": ["The learned potential PET-MAD, first guess at the structure, which DFT may not use (12 atoms): 17 s on 4 vCPUs (AMD EPYC).", "r²SCAN single point, 5 runs (12 atoms): from 10 s (196 k-points, light settings) to 21 s (500 k-points) on 4 vCPUs (AMD EPYC), summing to 79 s.", "r²SCAN relaxation, 2 runs (12 atoms): 11 s (196 k-points, 5 steps) and 12 s (500 k-points, 4 steps) on 16 vCPUs (AMD EPYC).", "r²SCAN single point with band energies (12 atoms, 196 k-points, bands at 98 k-points): 7 s on 16 vCPUs (AMD EPYC).", "Together these used 14 vCPU-minutes."]}}